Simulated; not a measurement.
{"formula": "AgCd2InS4", "space_group": "I-42m", "property": "point defect", "of": {"defect": "interstitial H"}, "method": {"name": "r²SCAN+rVV10 supercell at one k-point, searched from several starting structures in PBEsol, corrected for its size, and set against HSE06's band edges", "program": "VASP 6.6.1, with our DFT code for the band edges and the permittivity, and pydefect 0.10.1 for the correction", "known_error": "Hydrogen's levels were 0.07 eV from measured ones on average in eight semiconductors; formation energies were 0.5 eV off for Schottky and Frenkel pairs, nearly all in halides, and a like calculation of neutral oxygen vacancies was 0.8 eV off."}, "notes": ["Charges from +1 to −1 were calculated, in a supercell of 48 atoms whose images lie 10.9 Å apart. There, at one mean-value k-point, away from Γ, VASP relaxed ten defect structures with PBEsol, and then, with r²SCAN+rVV10, the best at each charge that the defect held. A relaxation stops, often at its first step in the second functional, once it is predicted to gain under 4 meV more in the first or 8 meV in the second, and that gain is counted. One that runs out of steps may have up to 50 meV left. The size correction (after Kumagai and Oba) uses a static permittivity of 9.1 to 9.3 by axis.", "H₂ is taken as no richer than at 1000 K and 1 bar, and all else is at 0 K. Steam and hydrogen's other gaseous compounds are counted only as solids at 0 K, so in a crystal that hydrogen reduces easily the true formation energy is higher.", "The remaining notes are on the crystal's structure and ground state.", "r²SCAN+rVV10 puts Cu's and Ag's filled d levels too high, so such a compound's gap is typically 0.6 to 1.1 eV too narrow, and can close."], "caution": "Some of these results are doubtful; see the notes after them.", "structure": {"cell": {"a": 5.864, "c": 11.463}, "sites": [["Ag", "2a", 0, 0, 0], ["Cd", "4d", 0, 0.5, 0.25], ["In", "2b", 0, 0, 0.5], ["S", "8i", 0.2444, 0.2444, 0.377]], "relaxed_in": "r²SCAN+rVV10", "starting_structure": "a calculated one from the Alexandria database"}, "values": {"host_band_gap_eV": 1.76, "stable_charges": [1, -1], "further_charges_may_be_stable": true, "transition_levels": [{"charges": "+1/-1", "above_valence_band_eV": 1.7, "below_conduction_band_eV": 0.06}], "formation_energy_with_fermi_level_at_valence_band_top_eV": {"+1": 0.19, "-1": 3.6}, "formation_energy_with_fermi_level_in_mid_gap_eV": 1.07, "growth_for_these_energies": {"favours_the_defect": "most", "chemical_potentials_from_elements_at_0_K_eV": {"H": -0.71}, "in_equilibrium_with": ["H₂ gas at 1000 K and 1 bar"]}}, "ground_state": {"method": "r²SCAN+rVV10", "program": "our DFT code", "energy_above_hull_meV_per_atom": 5, "magnetic_order": "none"}, "notes_on_the_results": {"notes": ["Aligned by the mean electrostatic potential, HSE06's valence-band top lies 0.43 eV below r²SCAN+rVV10's, and its conduction-band bottom 0.25 eV above r²SCAN+rVV10's, whose gap is 1.07 eV with the supercell's settings. Unless it is said below, a deep level stays put while those edges move, so its depth changes by that edge's shift.", "The level (+1/−1) takes more than one electron at once, but there the charge 0 lies 0.03 eV higher by a hydrogen-like estimate, so near that a negative U isn't shown.", "At a charge of +1, it has 1 S at 1.39 Å. At a charge of −1, it has 1 In at 1.84 Å.", "The level (+1/−1) lies so near the conduction-band bottom that the charge −1 may not be stable. Only its likeliest places were calculated, so a lower one may have been missed. Only the nearest neighbours are listed, so longer bonds may be left out."]}, "run_times": {"this_property": ["Our DFT code, r²SCAN single point, 2 runs (8 atoms): 9 s (75 k-points) and 10 s (200 k-points) on 4 vCPUs (AMD EPYC).", "Our DFT code, r²SCAN single point with band energies, 3 runs (8 atoms): from 7 s (75 k-points, bands at 3 k-points) to 15 s (75 k-points, bands at 49 k-points) on 4 vCPUs (AMD EPYC), summing to 32 s.", "Our DFT code, HSE06 single point (8 atoms, 75 k-points): 25 s on 16 vCPUs (AMD EPYC).", "Our DFT code, r²SCAN DFPT Γ-point phonons, permittivity and Born charges with their ground state (8 atoms, 147 k-points, 8×8×8 k-mesh for the density and further k-points of its own for the field's response): 71 s on 16 vCPUs (AMD EPYC).", "pydefect, finite-size charge corrections, 11 runs: 2 to 3 s each on 4 vCPUs, summing to 28 s.", "Its runs, timed or not, include those on the perfect crystal, and any on an element, but not those behind its hull of competing phases."]}}